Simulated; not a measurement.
{"formula": "Ca2Os2I", "space_group": "P6_3/mmc", "property": "plasma frequency and Fermi velocity", "method": {"name": "r²SCAN+rVV10", "program": "The DFT code and BoltzTraP2 26.3.1", "known_error": "In our tests on 28 metals, its plasma frequencies missed the measured ones by 13% in the median and were mostly too high, most of all in the magnets Fe and FeSn, at 1.7 and 2.6 times the measured."}, "notes": ["BoltzTraP2 interpolated the bands from 208 irreducible k-points. The sums over the Fermi surface are at 300 K, without spin–orbit coupling. The plasma frequency is Drude's, unscreened. All electrons are taken to have one mean free path λ, which isn't calculated. Correlations that make electrons heavier are left out."], "caution": "Some of these results are doubtful; see the notes after them.", "values": {"plasma_frequency_eV": 2.21, "rms_fermi_velocity_1e5_m_per_s": 4.65, "resistivity_times_mean_free_path_1e-16_ohm_m2": 50.6, "lowest_plasma_frequency_eV": 0.12, "highest_plasma_frequency_eV": 2.7, "resistivity_times_mean_free_path_along_best_axis_1e-16_ohm_m2": 33.8, "resistivity_times_mean_free_path_along_worst_axis_1e-16_ohm_m2": null}, "structure": {"cell": {"a": 4.127, "c": 17.846}, "sites": [["Ca", "4e", 0, 0, 0.1179], ["Os", "4f", "1/3", "2/3", 0.508], ["I", "2c", "1/3", "2/3", 0.25]], "relaxed_in": "r²SCAN+rVV10", "starting_structure": "a calculated one, made by putting other elements into a structure from the Materials Project or the Crystallography Open Database and relaxing it with the learned potential PET-OMat"}, "ground_state": {"method": "r²SCAN+rVV10", "program": "dft", "energy_above_hull_meV_per_atom": 0, "magnetic_order": "none"}, "notes_on_the_results": {"notes": ["The plasma frequency is 2.70 eV in the ab plane and 0.12 along c, with a root mean square of 2.21. On their own k-mesh, these sums have 0.23 states per eV and atom at the Fermi level.", "The resistivity times λ is 33.8 × 10⁻¹⁶ Ω m² in the ab plane and 7800 along c, with a harmonic mean of 50.6. A product of over 999 isn't given as a value, since it is only rough, and the k-mesh's noise can make it far too low.", "A plasma frequency under 0.2 eV may be mostly the k-mesh's noise."]}, "run_times": {"this_property": ["r²SCAN+rVV10 single point with band energies, 5 runs (10 atoms, 300 k-points): from 10 s (bands at 32 k-points) to 34 s (bands at 320 k-points) on 16 vCPUs (Intel Xeon), summing to 1.8 min.", "BoltzTraP2, band interpolation and Boltzmann transport, 3 runs (10 atoms, 8 bands): from 4 s (90 irreducible k-points) to 5 s (208 irreducible k-points) on 4 vCPUs (AMD EPYC), summing to 14 s.", "Together these used 30 vCPU-minutes."]}}